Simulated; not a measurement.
{"formula": "C11H11CdN3O8", "space_group": "P-1", "property": "point defect", "of": {"defect": "H vacancy", "site": ["H", "2i", 0.0476, 0.6912, 0.9575]}, "method": {"name": "r²SCAN+rVV10 supercell at one k-point, searched from several starting structures in PBEsol, corrected for its size, and set against HSE06's band edges", "program": "VASP 6.6.1, with our DFT code for the band edges and the permittivity, and pydefect 0.10.1 for the correction"}, "notes": ["The remaining notes are on the crystal's structure and ground state.", "The gap in r²SCAN+rVV10 is typically 20 to 30% too narrow, by our tests."], "caution": "Some of these results are doubtful; see the notes after them.", "values": {"stable_charges": null, "transition_levels": null, "formation_energy_with_fermi_level_at_valence_band_top_eV": null, "formation_energy_with_fermi_level_in_mid_gap_eV": null}, "structure": {"cell": {"a": 8.944, "b": 9.408, "c": 9.417, "alpha": 115.02, "beta": 103.81, "gamma": 101.1}, "sites": [["Cd", "2i", 0.0336, 0.1915, 0.4623], ["C", "2i", 0.1176, 0.9138, 0.2826], ["C", "2i", 0.1411, 0.6769, 0.0425], ["C", "2i", 0.1487, 0.434, 0.7934], ["C", "2i", 0.1916, 0.7822, 0.215], ["C", "2i", 0.2083, 0.5524, 0.9783], ["C", "2i", 0.3153, 0.7686, 0.3255], ["C", "2i", 0.3008, 0.7562, 0.6918], ["C", "2i", 0.3287, 0.5348, 0.0881], ["C", "2i", 0.3408, 0.0186, 0.776], ["C", "2i", 0.3816, 0.6453, 0.2588], ["C", "2i", 0.4889, 0.0038, 0.8341], ["O", "2i", 0.0419, 0.4525, 0.6941], ["O", "2i", 0.0488, 0.9636, 0.1879], ["O", "2i", 0.1291, 0.9738, 0.4341], ["O", "2i", 0.1372, 0.3691, 0.3728], ["O", "2i", 0.2046, 0.3159, 0.743], ["O", "2i", 0.217, 0.1729, 0.1092], ["O", "2i", 0.4053, 0.2464, 0.4907], ["O", "2i", 0.4651, 0.5042, 0.6768], ["N", "2i", 0.2242, 0.8629, 0.6879], ["N", "2i", 0.4611, 0.8382, 0.7801], ["N", "2i", 0.5133, 0.6302, 0.3724], ["H", "2i", 0.0476, 0.6912, 0.9575], ["H", "2i", 0.0634, 0.4208, 0.3343], ["H", "2i", 0.1451, 0.1427, -0.0021], ["H", "2i", 0.1637, 0.0841, 0.1273], ["H", "2i", 0.177, 0.315, 0.2821], ["H", "2i", 0.2465, 0.6228, 0.6295], ["H", "2i", 0.3098, 0.1276, 0.7887], ["H", "2i", 0.3583, 0.8527, 0.4594], ["H", "2i", 0.381, 0.4378, 0.0411], ["H", "2i", 0.3914, 0.9054, 0.0887], ["H", "2i", 0.4495, 0.2104, 0.1964]], "relaxed_in": "r²SCAN+rVV10", "starting_structure": "a measured one from the Crystallography Open Database"}, "ground_state": {"method": "r²SCAN+rVV10", "program": "our DFT code", "energy_above_hull_meV_per_atom": 261, "magnetic_order": "none"}, "notes_on_the_results": {"notes": ["Charges from +3 to −1 were calculated, in a supercell of 68 atoms whose images lie 8.9 Å apart. There, at one mean-value k-point, away from Γ, VASP relaxed ten defect structures with PBEsol, and then, with r²SCAN+rVV10, the best at each charge that the defect held. A relaxation stops, often at its first step in the second functional, once it is predicted to gain under 4 meV more in the first or 8 meV in the second, and that gain is counted. One that runs out of steps may have up to 50 meV left. The size correction (after Kumagai and Oba) uses a static permittivity of 4.0 to 4.7 by axis. Of two sites it is on the one that is lowest at a charge of +1, by 0.40 eV in PBEsol. Its other charges were started only there, and on another site its levels may differ. Of the eleven sites that H has, only three were calculated.", "The band edges are HSE06's, by our DFT code, 3.1 eV apart. Aligned by the mean electrostatic potential, HSE06's valence-band top lies 0.40 eV below r²SCAN+rVV10's, and its conduction-band bottom 0.49 eV above r²SCAN+rVV10's, whose gap is 2.23 eV with the supercell's settings. Unless it is said below, a deep level stays put while those edges move, so its depth changes by that edge's shift.", "The defect's levels aren't settled, since at a charge of +3 and +2 the whole cell rearranged. Started from the same rearrangement, the perfect supercell gains nothing that matters in PBEsol, so the rearrangement is the defect's own, and reaches too far for this cell.", "The study goes on without counting those runs of the defect, so none of the numbers below is settled. That leaves no calculated state at a charge of +3 and +2, though one there may be stable. It may lie far lower, so any formation energy below may be far too high, and any charge beyond those that were calculated is a guess. As the Fermi level rises through the gap, the defect's charge goes from 0 to −1. (0/−1) lies 2.76 eV above the valence-band top and 0.36 eV below the conduction-band bottom.", "At a charge of 0, with one unpaired electron and 72% of the atoms' spin on one C, its nearest C (at first 1.08 Å away) moves about 0.1 Å outwards. At a charge of −1, its nearest C (at first 1.08 Å away) moves about 0.2 Å inwards.", "Formation energy, not settled: 2.25 eV with the Fermi level in mid-gap (2.25 eV at the valence-band top and 1.89 eV at the conduction-band bottom), with a chemical potential, counted from the element at 0 K, of −0.45 eV for H, in equilibrium with elemental C, solid NH₄CH₂O₂N from the Materials Project, solid NH₄HCO₃ from the Materials Project and solid (NH₄)₄(CO₃)(HCO₃)₂·H₂O from the Materials Project. By these energies the crystal can't form from H₂, N₂ and O₂ at 1000 K and 1 bar (−0.71 eV for H, −1.03 eV for N and −1.10 eV for O), so, of the growths that its competing phases allow, the one that needs the least of those gases is taken, whether or not it is the best. These energies put the crystal 261 meV per atom above its competing phases of other formulas, so it is taken as level with them, which narrows the chemical potentials' range or fixes them.", "At a charge of −1 the defect can capture a hole from the valence-band top, which frees 2.76 eV. Its luminescence isn't settled, since its levels aren't, so these numbers are only for information. The atoms then move, by 2.5 amu^½ Å in mass-weighted distance, and give 0.78 eV to phonons, so the emission peaks at 1.97 eV. Of that relaxation, 0.27 eV is the correction for the cell's size, mostly for the ions' polarisation beyond it. The motion and its forces are only those within the cell. By the forces that set off that motion, the phonons' mean energy is 112 meV, and so the Huang–Rhys factor is 7.0. That makes the band 0.70 eV wide at half its height in the cold, and 0.71 eV at 300 K. The two states' parabolas cross 1.2 eV up, which is the classical barrier to capture without light. Any error in HSE06's gap passes into these energies.", "At a charge of +3 and +2 at least one starting structure didn't settle, or rearranged the whole cell, and is left out. It didn't settle on every site, so a lower one may have been missed.", "These further numbers aren't settled. States at a charge of +3 and +2 aren't counted, since the whole cell rearranged. If they are counted, then by r²SCAN+rVV10's own states, at +3, +2, +1, 0 and −1, the uncounted state at a charge of +3 misses being stable by 0.38 eV, and the uncounted state at a charge of +2 misses being stable by 0.73 eV.", "The remaining notes are on the crystal's structure and ground state.", "Its volume ends 7% smaller than in the measured structure from which it began. The calculation leaves out thermal and zero-point expansion."], "on_the_method": {"known_error": "This sort of defect wasn't checked systematically, but donors' levels deeper than 0.1 eV were 0.4 eV from measured ones on average, and anion vacancies' 0.6 eV; formation energies were 0.5 eV off for Schottky and Frenkel pairs, nearly all in halides, and a like calculation of neutral oxygen vacancies was 0.8 eV off."}}, "run_times": {"this_property": ["Our DFT code, r²SCAN single point, 2 runs (68 atoms): 13 s (18 k-points) and 32 s (64 k-points) on 16 vCPUs (AMD EPYC).", "Our DFT code, r²SCAN single point with band energies, 3 runs (68 atoms): from 19 s (36 k-points, bands at 4 k-points) to 34 s (18 k-points, bands at 76 k-points) on 16 vCPUs (AMD EPYC), summing to 81 s.", "Our DFT code, HSE06 single point with band energies (68 atoms, 18 k-points, bands at 5 k-points): 6.2 min on 32 vCPUs (AMD EPYC).", "Our DFT code, r²SCAN DFPT Γ-point phonons, permittivity and Born charges with their ground state (68 atoms, 3×3×3 k-mesh, further k-points of its own for the field's response): 5.8 min on 16 vCPUs (AMD EPYC).", "pydefect, finite-size charge corrections, 11 runs: 2 to 3 s each on 4 vCPUs, summing to 27 s.", "Its runs, timed or not, include those on the perfect crystal, and any on an element, but not those behind its hull of competing phases."]}}